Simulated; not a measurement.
{"material": "amorphous Dy₂O₃ on GaN", "family": "amorphous insulators on GaN and silicon carbide", "design": {"channel": "GaN", "host": "Dy", "guest": null, "share": 0.3, "nitrogen": 0}, "what": "one periodic stack of partly crystallised Dy₂O₃ and GaN(0001), with two interfaces", "formula": "Dy40Ga120H18N120O69", "method": "Quenched from the melt with the learned potential PET-MAD, and partly relaxed in r²SCAN (our DFT code) with the channel's inner planes held. The barriers use this stack's line-up, HSE06 edges for the channel, and dielectric-dependent PBE0 edges for the vibrating glass. The channel is two mirrored halves, whose backs are capped with hydrogen and face each other across a gap.", "check_against_measurements": {"summary": "Barriers for holes were compared with 18 photoemission values from three groups, mostly of simple oxides on GaN. A change of insulator within one group's values was 0.63 eV off, against 1.03 eV for predicting no change, but among the metal oxides alone it was hardly better than predicting no change. Barriers for electrons failed the same check (1.6 eV off, no better than no change), and oxynitrides, the interface's own dipole and the other properties are unchecked.", "properties": {"barrier for holes": {"bar": "missed, with an error in a change of 0.63 eV, where 0.5 was allowed and predicting no change gives 1.03", "least_change_taken_as_resolved": "0.65 eV"}}, "failed": {"barrier for electrons": "an error in a change of 1.63 eV, against a bar of 0.50 and 1.60 for predicting no change"}}, "known_limit": "Against 12 measured cases on GaN and SiC, ten of this method's conduction edges were within about 0.8 eV, as often high as low. MgO's was about 3 eV too low, and that of an oxide of Al and Ti 1.5 eV too high. So a change in the barrier for electrons between insulators was no better than predicting none. Where our DFT code holds a lanthanide's 4f shell in the core, it uses pslibrary's PAW files with an added f projector. That projector was set by agreement with VASP, so a repeat in VASP isn't wholly independent.", "caveats": ["The learned potential treated Dy as Y. DFT has Dy with its 4f shell in the core, so the edges leave out any 4f levels.", "By our own rule, a cell is partly crystallised if its cations' strongest Bragg peak is over half a perfect crystal's. Glassy ones have 0.15 to 0.4 of it, and some lie between.", "The hybrid's gaps of these glasses can miss those of real films by about 2 eV either way. Silica's is 9.9 eV against a measured 8.9 (Afanas'ev and Stesmans, 2000), and MgO's barriers on GaN are 2.3 eV for holes and 0.1 for electrons, against a measured 1.2 and 2.8 (Supardan and colleagues, 2019)."], "quench_ps": 13.8, "partly_crystallised": true, "strongest_bragg_peak_of_the_cations": 0.583, "barriers_ev": {"electrons": 1.154, "holes": 1.102}, "r2scan_gap_at_one_k_point_ev": 2.299, "largest_force_left_ev_angstrom": 0.108, "structure_from_learned_potential": {"lattice_angstrom": [[9.567, 5.524, 0.0], [-9.567, 5.524, 0.0], [0.0, 0.0, 45.692]], "sites_fractional": [["Ga", 0.9889, 0.4847, 0.6133], ["Ga", 0.1744, 0.8402, 0.616], ["Ga", 0.0107, 0.0076, 0.6165], ["Ga", 0.1687, 0.3366, 0.614], ["Ga", 0.3347, 0.6674, 0.6156], ["Ga", 0.3475, 0.1726, 0.6135], ["Ga", 0.5049, 0.5048, 0.6125], ["Ga", 0.6702, 0.8375, 0.6162], ["Ga", 0.5055, 0.0064, 0.6154], ["Ga", 0.6732, 0.3392, 0.6052], ["Ga", 0.8442, 0.6759, 0.6136], ["Ga", 0.8403, 0.1896, 0.6137], ["N", 0.1613, 0.662, 0.6028], ["N", 0.3404, 0.0025, 0.5997], ["N", 0.1768, 0.1723, 0.6012], ["N", 0.3366, 0.5031, 0.5998], ["N", 0.503, 0.8371, 0.6013], ["N", 0.507, 0.3405, 0.5977], ["N", 0.6747, 0.6743, 0.6003], ["N", 0.8392, 0.0125, 0.6037], ["N", 0.6682, 0.1693, 0.5984], ["N", 0.8381, 0.5077, 0.5983], ["N", 0.0084, 0.8423, 0.6002], ["N", 0.0084, 0.3357, 0.5968], ["Ga", 0.1665, 0.6665, 0.5586], ["Ga", 0.3342, 0.9998, 0.5574], ["Ga", 0.1676, 0.1673, 0.558], ["Ga", 0.3328, 0.5005, 0.5574], ["Ga", 0.5006, 0.8336, 0.5582], ["Ga", 0.4988, 0.3339, 0.5555], ["Ga", 0.6678, 0.6679, 0.5576], ["Ga", 0.8345, 0.0013, 0.5588], ["Ga", 0.6663, 0.1644, 0.5558], ["Ga", 0.836, 0.503, 0.5556], ["Ga", 0.0021, 0.8354, 0.5577], ["Ga", 0.0012, 0.3334, 0.5556], ["N", 0.0, 0.5, 0.5432], ["N", 0.1667, 0.8333, 0.5432], ["N", 0.0, 0.0, 0.5432], ["N", 0.1667, 0.3333, 0.5432], ["N", 0.3333, 0.6667, 0.5432], ["N", 0.3333, 0.1667, 0.5432], ["N", 0.5, 0.5, 0.5432], ["N", 0.6667, 0.8333, 0.5432], ["N", 0.5, 0.0, 0.5432], ["N", 0.6667, 0.3333, 0.5432], ["N", 0.8333, 0.6667, 0.5432], ["N", 0.8333, 0.1667, 0.5432], ["Ga", 0.0, 0.5, 0.5004], ["Ga", 0.1667, 0.8333, 0.5004], ["Ga", 0.0, 0.0, 0.5004], ["Ga", 0.1667, 0.3333, 0.5004], ["Ga", 0.3333, 0.6667, 0.5004], ["Ga", 0.3333, 0.1667, 0.5004], ["Ga", 0.5, 0.5, 0.5004], ["Ga", 0.6667, 0.8333, 0.5004], ["Ga", 0.5, 0.0, 0.5004], ["Ga", 0.6667, 0.3333, 0.5004], ["Ga", 0.8333, 0.6667, 0.5004], ["Ga", 0.8333, 0.1667, 0.5004], ["N", 0.1667, 0.6667, 0.4864], ["N", 0.3333, 1.0, 0.4864], ["N", 0.1667, 0.1667, 0.4864], ["N", 0.3333, 0.5, 0.4864], ["N", 0.5, 0.8333, 0.4864], ["N", 0.5, 0.3333, 0.4864], ["N", 0.6667, 0.6667, 0.4864], ["N", 0.8333, 1.0, 0.4864], ["N", 0.6667, 0.1667, 0.4864], ["N", 0.8333, 0.5, 0.4864], ["N", 0.0, 0.8333, 0.4864], ["N", 1.0, 0.3333, 0.4864], ["Ga", 0.1667, 0.6667, 0.4435], ["Ga", 0.3333, 1.0, 0.4435], ["Ga", 0.1667, 0.1667, 0.4435], ["Ga", 0.3333, 0.5, 0.4435], ["Ga", 0.5, 0.8333, 0.4435], ["Ga", 0.5, 0.3333, 0.4435], ["Ga", 0.6667, 0.6667, 0.4435], ["Ga", 0.8333, 1.0, 0.4435], ["Ga", 0.6667, 0.1667, 0.4435], ["Ga", 0.8333, 0.5, 0.4435], ["Ga", 0.0, 0.8333, 0.4435], ["Ga", 1.0, 0.3333, 0.4435], ["N", 0.0, 0.5, 0.4295], ["N", 0.1667, 0.8333, 0.4295], ["N", 0.0, 0.0, 0.4295], ["N", 0.1667, 0.3333, 0.4295], ["N", 0.3333, 0.6667, 0.4295], ["N", 0.3333, 0.1667, 0.4295], ["N", 0.5, 0.5, 0.4295], ["N", 0.6667, 0.8333, 0.4295], ["N", 0.5, 0.0, 0.4295], ["N", 0.6667, 0.3333, 0.4295], ["N", 0.8333, 0.6667, 0.4295], ["N", 0.8333, 0.1667, 0.4295], ["Ga", 0.0, 0.5, 0.3867], ["Ga", 0.1667, 0.8333, 0.3867], ["Ga", 0.0, 0.0, 0.3867], ["Ga", 0.1667, 0.3333, 0.3867], ["Ga", 0.3333, 0.6667, 0.3867], ["Ga", 0.3333, 0.1667, 0.3867], ["Ga", 0.5, 0.5, 0.3867], ["Ga", 0.6667, 0.8333, 0.3867], ["Ga", 0.5, 0.0, 0.3867], ["Ga", 0.6667, 0.3333, 0.3867], ["Ga", 0.8333, 0.6667, 0.3867], ["Ga", 0.8333, 0.1667, 0.3867], ["N", 0.1667, 0.6667, 0.3727], ["N", 0.3333, 1.0, 0.3727], ["N", 0.1667, 0.1667, 0.3727], ["N", 0.3333, 0.5, 0.3727], ["N", 0.5, 0.8333, 0.3727], ["N", 0.5, 0.3333, 0.3727], ["N", 0.6667, 0.6667, 0.3727], ["N", 0.8333, 1.0, 0.3727], ["N", 0.6667, 0.1667, 0.3727], ["N", 0.8333, 0.5, 0.3727], ["N", 0.0, 0.8333, 0.3727], ["N", 1.0, 0.3333, 0.3727], ["H", 0.3333, 1.0, 0.3504], ["H", 0.1667, 0.1667, 0.3504], ["H", 0.3333, 0.5, 0.3504], ["H", 0.5, 0.8333, 0.3504], ["H", 0.6667, 0.6667, 0.3504], ["H", 0.6667, 0.1667, 0.3504], ["H", 0.8333, 0.5, 0.3504], ["H", 0.0, 0.8333, 0.3504], ["H", 1.0, 0.3333, 0.3504], ["Ga", 0.007, 0.4964, 0.0013], ["Ga", 0.1629, 0.8309, 0.0003], ["Ga", 0.9937, 0.9943, 0.9996], ["Ga", 0.1716, 0.3275, 0.9998], ["Ga", 0.3319, 0.6662, 0.9988], ["Ga", 0.3314, 0.1629, 0.9986], ["Ga", 0.4994, 0.4993, 0.998], ["Ga", 0.664, 0.8296, 0.0009], ["Ga", 0.5042, 0.9937, 0.9997], ["Ga", 0.6589, 0.3224, 0.0002], ["Ga", 0.8316, 0.6606, 0.0021], ["Ga", 0.8353, 0.1673, 0.0005], ["N", 0.1672, 0.6667, 0.0143], ["N", 0.3354, 0.9976, 0.0127], ["N", 0.1644, 0.1578, 0.0138], ["N", 0.3335, 0.4996, 0.0132], ["N", 0.4973, 0.8274, 0.0147], ["N", 0.4963, 0.3311, 0.013], ["N", 0.6649, 0.6621, 0.0142], ["N", 0.8307, 0.998, 0.0142], ["N", 0.6665, 0.1627, 0.0147], ["N", 0.8326, 0.4908, 0.0131], ["N", 0.9965, 0.8296, 0.0147], ["N", 0.0056, 0.3304, 0.0145], ["Ga", 0.1675, 0.6671, 0.0569], ["Ga", 0.3341, 0.0002, 0.0561], ["Ga", 0.1665, 0.1653, 0.0565], ["Ga", 0.3336, 0.5003, 0.0561], ["Ga", 0.4993, 0.8325, 0.0569], ["Ga", 0.4993, 0.3335, 0.0562], ["Ga", 0.6658, 0.6658, 0.0568], ["Ga", 0.8331, 0.9998, 0.0568], ["Ga", 0.6667, 0.1661, 0.057], ["Ga", 0.8333, 0.4984, 0.0567], ["Ga", 0.9999, 0.8335, 0.0571], ["Ga", 0.001, 0.3326, 0.057], ["N", 0.0, 0.5, 0.0708], ["N", 0.1667, 0.8333, 0.0708], ["N", 0.0, 0.0, 0.0708], ["N", 0.1667, 0.3333, 0.0708], ["N", 0.3333, 0.6667, 0.0708], ["N", 0.3333, 0.1667, 0.0708], ["N", 0.5, 0.5, 0.0708], ["N", 0.6667, 0.8333, 0.0708], ["N", 0.5, 0.0, 0.0708], ["N", 0.6667, 0.3333, 0.0708], ["N", 0.8333, 0.6667, 0.0708], ["N", 0.8333, 0.1667, 0.0708], ["Ga", 0.0, 0.5, 0.1137], ["Ga", 0.1667, 0.8333, 0.1137], ["Ga", 0.0, 0.0, 0.1137], ["Ga", 0.1667, 0.3333, 0.1137], ["Ga", 0.3333, 0.6667, 0.1137], ["Ga", 0.3333, 0.1667, 0.1137], ["Ga", 0.5, 0.5, 0.1137], ["Ga", 0.6667, 0.8333, 0.1137], ["Ga", 0.5, 0.0, 0.1137], ["Ga", 0.6667, 0.3333, 0.1137], ["Ga", 0.8333, 0.6667, 0.1137], ["Ga", 0.8333, 0.1667, 0.1137], ["N", 0.1667, 0.6667, 0.1277], ["N", 0.3333, 1.0, 0.1277], ["N", 0.1667, 0.1667, 0.1277], ["N", 0.3333, 0.5, 0.1277], ["N", 0.5, 0.8333, 0.1277], ["N", 0.5, 0.3333, 0.1277], ["N", 0.6667, 0.6667, 0.1277], ["N", 0.8333, 1.0, 0.1277], ["N", 0.6667, 0.1667, 0.1277], ["N", 0.8333, 0.5, 0.1277], ["N", 0.0, 0.8333, 0.1277], ["N", 1.0, 0.3333, 0.1277], ["Ga", 0.1667, 0.6667, 0.1705], ["Ga", 0.3333, 1.0, 0.1705], ["Ga", 0.1667, 0.1667, 0.1705], ["Ga", 0.3333, 0.5, 0.1705], ["Ga", 0.5, 0.8333, 0.1705], ["Ga", 0.5, 0.3333, 0.1705], ["Ga", 0.6667, 0.6667, 0.1705], ["Ga", 0.8333, 1.0, 0.1705], ["Ga", 0.6667, 0.1667, 0.1705], ["Ga", 0.8333, 0.5, 0.1705], ["Ga", 0.0, 0.8333, 0.1705], ["Ga", 1.0, 0.3333, 0.1705], ["N", 0.0, 0.5, 0.1845], ["N", 0.1667, 0.8333, 0.1845], ["N", 0.0, 0.0, 0.1845], ["N", 0.1667, 0.3333, 0.1845], ["N", 0.3333, 0.6667, 0.1845], ["N", 0.3333, 0.1667, 0.1845], ["N", 0.5, 0.5, 0.1845], ["N", 0.6667, 0.8333, 0.1845], ["N", 0.5, 0.0, 0.1845], ["N", 0.6667, 0.3333, 0.1845], ["N", 0.8333, 0.6667, 0.1845], ["N", 0.8333, 0.1667, 0.1845], ["Ga", 0.0, 0.5, 0.2274], ["Ga", 0.1667, 0.8333, 0.2274], ["Ga", 0.0, 0.0, 0.2274], ["Ga", 0.1667, 0.3333, 0.2274], ["Ga", 0.3333, 0.6667, 0.2274], ["Ga", 0.3333, 0.1667, 0.2274], ["Ga", 0.5, 0.5, 0.2274], ["Ga", 0.6667, 0.8333, 0.2274], ["Ga", 0.5, 0.0, 0.2274], ["Ga", 0.6667, 0.3333, 0.2274], ["Ga", 0.8333, 0.6667, 0.2274], ["Ga", 0.8333, 0.1667, 0.2274], ["N", 0.1667, 0.6667, 0.2414], ["N", 0.3333, 1.0, 0.2414], ["N", 0.1667, 0.1667, 0.2414], ["N", 0.3333, 0.5, 0.2414], ["N", 0.5, 0.8333, 0.2414], ["N", 0.5, 0.3333, 0.2414], ["N", 0.6667, 0.6667, 0.2414], ["N", 0.8333, 1.0, 0.2414], ["N", 0.6667, 0.1667, 0.2414], ["N", 0.8333, 0.5, 0.2414], ["N", 0.0, 0.8333, 0.2414], ["N", 1.0, 0.3333, 0.2414], ["H", 0.3333, 1.0, 0.2637], ["H", 0.1667, 0.1667, 0.2637], ["H", 0.3333, 0.5, 0.2637], ["H", 0.5, 0.8333, 0.2637], ["H", 0.6667, 0.6667, 0.2637], ["H", 0.6667, 0.1667, 0.2637], ["H", 0.8333, 0.5, 0.2637], ["H", 0.0, 0.8333, 0.2637], ["H", 1.0, 0.3333, 0.2637], ["O", 0.7136, 0.3237, 0.8548], ["Dy", 0.002, 0.9033, 0.7511], ["Dy", 0.8319, 0.4729, 0.9426], ["Dy", 0.3539, 0.3398, 0.9257], ["Dy", 0.2402, 0.1094, 0.6828], ["Dy", 0.7956, 0.6138, 0.7974], ["O", 0.6577, 0.8222, 0.9606], ["Dy", 0.3532, 0.992, 0.7445], ["O", 0.1662, 0.175, 0.8971], ["O", 0.2908, 0.9258, 0.9084], ["O", 0.5084, 0.7111, 0.8258], ["Dy", 0.4837, 0.8545, 0.6813], ["Dy", 0.4017, 0.5277, 0.796], ["O", 0.9709, 0.8562, 0.9025], ["O", 0.6585, 0.8205, 0.9056], ["O", 0.9579, 0.1704, 0.7077], ["O", 0.9445, 0.3457, 0.753], ["O", 0.0782, 0.1654, 0.8326], ["O", 0.8668, 0.6674, 0.6532], ["O", 0.8092, 0.9517, 0.8514], ["Dy", 0.5022, 0.8704, 0.7971], ["O", 0.5361, 0.9943, 0.9601], ["O", 0.8155, 0.1865, 0.8107], ["O", 0.702, 0.9228, 0.7749], ["O", 0.3272, 0.3229, 0.7709], ["O", 0.1875, 0.4764, 0.7138], ["O", 0.7636, 0.2585, 0.7077], ["O", 0.9006, 0.1755, 0.9003], ["O", 0.9712, 0.9711, 0.9592], ["O", 0.4424, 0.1699, 0.7134], ["Dy", 0.1289, 0.8259, 0.8063], ["O", 0.2886, 0.8144, 0.7813], ["O", 0.3349, 0.8225, 0.7164], ["Dy", 0.4743, 0.6569, 0.9309], ["O", 0.8189, 0.6369, 0.9615], ["O", 0.6638, 0.9328, 0.7127], ["Dy", 0.7703, 0.151, 0.8624], ["O", 0.137, 0.3474, 0.6531], ["O", 0.0066, 0.3942, 0.851], ["O", 0.7293, 0.5939, 0.8456], ["O", 0.8528, 0.1883, 0.9607], ["O", 0.6032, 0.0796, 0.8982], ["O", 0.9309, 0.8477, 0.7998], ["Dy", 0.8532, 0.9735, 0.6852], ["Dy", 0.8397, 0.4649, 0.7362], ["Dy", 0.7752, 0.1202, 0.7434], ["O", 0.3269, 0.6824, 0.9581], ["O", 0.2813, 0.2936, 0.7082], ["Dy", 0.227, 0.6418, 0.7459], ["O", 0.1847, 0.4721, 0.7827], ["O", 0.5554, 0.0399, 0.6547], ["O", 0.1404, 0.827, 0.9602], ["O", 0.6433, 0.3046, 0.9593], ["O", 0.1867, 0.3077, 0.9601], ["O", 0.6696, 0.4489, 0.7054], ["Dy", 0.2601, 0.1805, 0.8095], ["O", 0.6744, 0.8254, 0.6567], ["O", 0.964, 0.6816, 0.7591], ["Dy", 0.7125, 0.0207, 0.9314], ["O", 0.8379, 0.8012, 0.7123], ["Dy", 0.644, 0.7328, 0.8614], ["Dy", 0.8127, 0.7922, 0.9356], ["O", 0.5047, 0.4918, 0.652], ["Dy", 0.1319, 0.2978, 0.7444], ["Dy", 0.4774, 0.3848, 0.7335], ["Dy", 0.1706, 0.3514, 0.8652], ["Dy", 0.9834, 0.3612, 0.6864], ["Dy", 0.6295, 0.7512, 0.7428], ["O", 0.3525, 0.3953, 0.837], ["O", 0.452, 0.2366, 0.8964], ["Dy", 0.6249, 0.2117, 0.8067], ["O", 0.2074, 0.0113, 0.7762], ["O", 0.7638, 0.4074, 0.7839], ["Dy", 0.4892, 0.123, 0.9335], ["O", 0.5395, 0.0137, 0.8356], ["O", 0.4926, 0.5068, 0.9574], ["Dy", 0.5378, 0.3927, 0.861], ["O", 0.0316, 0.0123, 0.6568], ["O", 0.4071, 0.1958, 0.6515], ["O", 0.5102, 0.5855, 0.71], ["O", 0.1484, 0.9429, 0.7155], ["Dy", 0.0248, 0.0012, 0.867], ["O", 0.2418, 0.4722, 0.9081], ["O", 0.988, 0.6089, 0.8195], ["Dy", 0.0399, 0.3246, 0.9341], ["Dy", 0.8787, 0.0223, 0.8055], ["Dy", 0.9769, 0.408, 0.8009], ["Dy", 0.147, 0.9954, 0.9319], ["Dy", 0.3265, 0.4797, 0.679], ["O", 0.1921, 0.9718, 0.8435], ["Dy", 0.1804, 0.7062, 0.9305], ["O", 0.3306, 0.1589, 0.9569], ["O", 0.0007, 0.5609, 0.7027], ["O", 0.4329, 0.6913, 0.763], ["Dy", 0.0433, 0.7578, 0.6857], ["O", 0.984, 0.092, 0.7628], ["O", 0.2034, 0.8695, 0.6551], ["Dy", 0.4044, 0.0456, 0.8666], ["O", 0.8625, 0.3369, 0.6427], ["O", 0.4507, 0.2122, 0.8295], ["O", 0.6092, 0.5677, 0.7699], ["O", 0.9759, 0.5652, 0.9061], ["Dy", 0.9032, 0.5194, 0.8616], ["O", 0.5601, 0.0766, 0.7677], ["O", 0.5164, 0.5322, 0.894], ["Dy", 0.6811, 0.6233, 0.6788], ["O", 0.3515, 0.669, 0.6555], ["O", 0.0224, 0.4978, 0.9601], ["Dy", 0.5988, 0.2407, 0.6799]]}, "structure_after_r2scan": {"lattice_angstrom": [[9.567, 5.524, 0.0], [-9.567, 5.524, 0.0], [0.0, 0.0, 45.692]], "sites_fractional": [["Ga", 0.9912, 0.4854, 0.6131], ["Ga", 0.1752, 0.8371, 0.6157], ["Ga", 0.0025, 0.0033, 0.6168], ["Ga", 0.1699, 0.3323, 0.6151], ["Ga", 0.3337, 0.6678, 0.615], ["Ga", 0.3389, 0.1679, 0.6149], ["Ga", 0.5032, 0.5029, 0.6143], ["Ga", 0.6658, 0.835, 0.6158], ["Ga", 0.5061, 0.0101, 0.6152], ["Ga", 0.6733, 0.3389, 0.6061], ["Ga", 0.8431, 0.6747, 0.6155], ["Ga", 0.8431, 0.1904, 0.6133], ["N", 0.1614, 0.661, 0.6017], ["N", 0.3389, 0.0031, 0.5998], ["N", 0.1708, 0.1665, 0.6009], ["N", 0.3362, 0.502, 0.6006], ["N", 0.5008, 0.8383, 0.6011], ["N", 0.504, 0.3365, 0.5995], ["N", 0.6732, 0.6714, 0.6008], ["N", 0.8351, 0.0103, 0.6031], ["N", 0.671, 0.171, 0.5985], ["N", 0.8381, 0.5075, 0.599], ["N", 0.0076, 0.84, 0.6011], ["N", 0.0124, 0.3363, 0.5971], ["Ga", 0.1662, 0.6661, 0.5582], ["Ga", 0.3339, 0.0003, 0.5576], ["Ga", 0.1666, 0.1664, 0.5582], ["Ga", 0.3328, 0.5, 0.5579], ["Ga", 0.5001, 0.8339, 0.5581], ["Ga", 0.4983, 0.3335, 0.5565], ["Ga", 0.6678, 0.6674, 0.558], ["Ga", 0.8339, 0.0014, 0.5587], ["Ga", 0.6665, 0.1648, 0.5559], ["Ga", 0.8359, 0.5034, 0.5561], ["Ga", 0.0017, 0.8349, 0.5582], ["Ga", 0.0022, 0.3336, 0.5559], ["N", 0.0, 0.5, 0.5432], ["N", 0.1667, 0.8333, 0.5432], ["N", 0.0, 0.0, 0.5432], ["N", 0.1667, 0.3333, 0.5432], ["N", 0.3333, 0.6667, 0.5432], ["N", 0.3333, 0.1667, 0.5432], ["N", 0.5, 0.5, 0.5432], ["N", 0.6667, 0.8333, 0.5432], ["N", 0.5, 0.0, 0.5432], ["N", 0.6667, 0.3333, 0.5432], ["N", 0.8333, 0.6667, 0.5432], ["N", 0.8333, 0.1667, 0.5432], ["Ga", 0.0, 0.5, 0.5004], ["Ga", 0.1667, 0.8333, 0.5004], ["Ga", 0.0, 0.0, 0.5004], ["Ga", 0.1667, 0.3333, 0.5004], ["Ga", 0.3333, 0.6667, 0.5004], ["Ga", 0.3333, 0.1667, 0.5004], ["Ga", 0.5, 0.5, 0.5004], ["Ga", 0.6667, 0.8333, 0.5004], ["Ga", 0.5, 0.0, 0.5004], ["Ga", 0.6667, 0.3333, 0.5004], ["Ga", 0.8333, 0.6667, 0.5004], ["Ga", 0.8333, 0.1667, 0.5004], ["N", 0.1667, 0.6667, 0.4864], ["N", 0.3333, 1.0, 0.4864], ["N", 0.1667, 0.1667, 0.4864], ["N", 0.3333, 0.5, 0.4864], ["N", 0.5, 0.8333, 0.4864], ["N", 0.5, 0.3333, 0.4864], ["N", 0.6667, 0.6667, 0.4864], ["N", 0.8333, 1.0, 0.4864], ["N", 0.6667, 0.1667, 0.4864], ["N", 0.8333, 0.5, 0.4864], ["N", 0.0, 0.8333, 0.4864], ["N", 1.0, 0.3333, 0.4864], ["Ga", 0.1667, 0.6667, 0.4435], ["Ga", 0.3333, 1.0, 0.4435], ["Ga", 0.1667, 0.1667, 0.4435], ["Ga", 0.3333, 0.5, 0.4435], ["Ga", 0.5, 0.8333, 0.4435], ["Ga", 0.5, 0.3333, 0.4435], ["Ga", 0.6667, 0.6667, 0.4435], ["Ga", 0.8333, 1.0, 0.4435], ["Ga", 0.6667, 0.1667, 0.4435], ["Ga", 0.8333, 0.5, 0.4435], ["Ga", 0.0, 0.8333, 0.4435], ["Ga", 1.0, 0.3333, 0.4435], ["N", 0.0, 0.5, 0.4295], ["N", 0.1667, 0.8333, 0.4295], ["N", 0.0, 0.0, 0.4295], ["N", 0.1667, 0.3333, 0.4295], ["N", 0.3333, 0.6667, 0.4295], ["N", 0.3333, 0.1667, 0.4295], ["N", 0.5, 0.5, 0.4295], ["N", 0.6667, 0.8333, 0.4295], ["N", 0.5, 0.0, 0.4295], ["N", 0.6667, 0.3333, 0.4295], ["N", 0.8333, 0.6667, 0.4295], ["N", 0.8333, 0.1667, 0.4295], ["Ga", 0.0, 0.5, 0.3867], ["Ga", 0.1667, 0.8333, 0.3867], ["Ga", 0.0, 0.0, 0.3867], ["Ga", 0.1667, 0.3333, 0.3867], ["Ga", 0.3333, 0.6667, 0.3867], ["Ga", 0.3333, 0.1667, 0.3867], ["Ga", 0.5, 0.5, 0.3867], ["Ga", 0.6667, 0.8333, 0.3867], ["Ga", 0.5, 0.0, 0.3867], ["Ga", 0.6667, 0.3333, 0.3867], ["Ga", 0.8333, 0.6667, 0.3867], ["Ga", 0.8333, 0.1667, 0.3867], ["N", 0.1667, 0.6667, 0.3727], ["N", 0.3333, 1.0, 0.3727], ["N", 0.1667, 0.1667, 0.3727], ["N", 0.3333, 0.5, 0.3727], ["N", 0.5, 0.8333, 0.3727], ["N", 0.5, 0.3333, 0.3727], ["N", 0.6667, 0.6667, 0.3727], ["N", 0.8333, 1.0, 0.3727], ["N", 0.6667, 0.1667, 0.3727], ["N", 0.8333, 0.5, 0.3727], ["N", 0.0, 0.8333, 0.3727], ["N", 1.0, 0.3333, 0.3727], ["H", 0.3333, 1.0, 0.3504], ["H", 0.1667, 0.1667, 0.3504], ["H", 0.3333, 0.5, 0.3504], ["H", 0.5, 0.8333, 0.3504], ["H", 0.6667, 0.6667, 0.3504], ["H", 0.6667, 0.1667, 0.3504], ["H", 0.8333, 0.5, 0.3504], ["H", 0.0, 0.8333, 0.3504], ["H", 1.0, 0.3333, 0.3504], ["Ga", 0.0048, 0.4967, 0.0006], ["Ga", 0.1591, 0.8286, 0.0003], ["Ga", 0.99, 0.994, 0.9997], ["Ga", 0.1678, 0.33, 0.9996], ["Ga", 0.3287, 0.6676, 0.9994], ["Ga", 0.3261, 0.1619, 0.9988], ["Ga", 0.4962, 0.5009, 0.9981], ["Ga", 0.661, 0.8307, 0.0008], ["Ga", 0.5002, 0.9939, 0.9997], ["Ga", 0.6521, 0.3208, 0.0], ["Ga", 0.8288, 0.6624, 0.0021], ["Ga", 0.8322, 0.1684, 0.9994], ["N", 0.163, 0.6656, 0.0146], ["N", 0.3314, 0.9972, 0.0126], ["N", 0.1607, 0.1596, 0.0135], ["N", 0.3306, 0.5004, 0.0134], ["N", 0.4954, 0.8289, 0.0149], ["N", 0.4914, 0.3311, 0.0131], ["N", 0.6621, 0.6633, 0.0143], ["N", 0.8278, 0.9996, 0.014], ["N", 0.6638, 0.1633, 0.0144], ["N", 0.829, 0.4906, 0.0124], ["N", 0.9942, 0.8301, 0.0149], ["N", 0.0017, 0.3306, 0.0142], ["Ga", 0.1667, 0.6668, 0.057], ["Ga", 0.3335, 0.9999, 0.056], ["Ga", 0.1659, 0.1657, 0.0564], ["Ga", 0.3332, 0.5004, 0.0561], ["Ga", 0.4993, 0.8328, 0.057], ["Ga", 0.4985, 0.3334, 0.0563], ["Ga", 0.6653, 0.6661, 0.0568], ["Ga", 0.8328, 0.0002, 0.0565], ["Ga", 0.6666, 0.166, 0.0567], ["Ga", 0.8329, 0.4981, 0.0563], ["Ga", 0.9996, 0.8336, 0.0571], ["Ga", 0.0005, 0.3327, 0.0567], ["N", 0.0, 0.5, 0.0708], ["N", 0.1667, 0.8333, 0.0708], ["N", 0.0, 0.0, 0.0708], ["N", 0.1667, 0.3333, 0.0708], ["N", 0.3333, 0.6667, 0.0708], ["N", 0.3333, 0.1667, 0.0708], ["N", 0.5, 0.5, 0.0708], ["N", 0.6667, 0.8333, 0.0708], ["N", 0.5, 0.0, 0.0708], ["N", 0.6667, 0.3333, 0.0708], ["N", 0.8333, 0.6667, 0.0708], ["N", 0.8333, 0.1667, 0.0708], ["Ga", 0.0, 0.5, 0.1137], ["Ga", 0.1667, 0.8333, 0.1137], ["Ga", 0.0, 0.0, 0.1137], ["Ga", 0.1667, 0.3333, 0.1137], ["Ga", 0.3333, 0.6667, 0.1137], ["Ga", 0.3333, 0.1667, 0.1137], ["Ga", 0.5, 0.5, 0.1137], ["Ga", 0.6667, 0.8333, 0.1137], ["Ga", 0.5, 0.0, 0.1137], ["Ga", 0.6667, 0.3333, 0.1137], ["Ga", 0.8333, 0.6667, 0.1137], ["Ga", 0.8333, 0.1667, 0.1137], ["N", 0.1667, 0.6667, 0.1277], ["N", 0.3333, 1.0, 0.1277], ["N", 0.1667, 0.1667, 0.1277], ["N", 0.3333, 0.5, 0.1277], ["N", 0.5, 0.8333, 0.1277], ["N", 0.5, 0.3333, 0.1277], ["N", 0.6667, 0.6667, 0.1277], ["N", 0.8333, 1.0, 0.1277], ["N", 0.6667, 0.1667, 0.1277], ["N", 0.8333, 0.5, 0.1277], ["N", 0.0, 0.8333, 0.1277], ["N", 1.0, 0.3333, 0.1277], ["Ga", 0.1667, 0.6667, 0.1705], ["Ga", 0.3333, 1.0, 0.1705], ["Ga", 0.1667, 0.1667, 0.1705], ["Ga", 0.3333, 0.5, 0.1705], ["Ga", 0.5, 0.8333, 0.1705], ["Ga", 0.5, 0.3333, 0.1705], ["Ga", 0.6667, 0.6667, 0.1705], ["Ga", 0.8333, 1.0, 0.1705], ["Ga", 0.6667, 0.1667, 0.1705], ["Ga", 0.8333, 0.5, 0.1705], ["Ga", 0.0, 0.8333, 0.1705], ["Ga", 1.0, 0.3333, 0.1705], ["N", 0.0, 0.5, 0.1845], ["N", 0.1667, 0.8333, 0.1845], ["N", 0.0, 0.0, 0.1845], ["N", 0.1667, 0.3333, 0.1845], ["N", 0.3333, 0.6667, 0.1845], ["N", 0.3333, 0.1667, 0.1845], ["N", 0.5, 0.5, 0.1845], ["N", 0.6667, 0.8333, 0.1845], ["N", 0.5, 0.0, 0.1845], ["N", 0.6667, 0.3333, 0.1845], ["N", 0.8333, 0.6667, 0.1845], ["N", 0.8333, 0.1667, 0.1845], ["Ga", 0.0, 0.5, 0.2274], ["Ga", 0.1667, 0.8333, 0.2274], ["Ga", 0.0, 0.0, 0.2274], ["Ga", 0.1667, 0.3333, 0.2274], ["Ga", 0.3333, 0.6667, 0.2274], ["Ga", 0.3333, 0.1667, 0.2274], ["Ga", 0.5, 0.5, 0.2274], ["Ga", 0.6667, 0.8333, 0.2274], ["Ga", 0.5, 0.0, 0.2274], ["Ga", 0.6667, 0.3333, 0.2274], ["Ga", 0.8333, 0.6667, 0.2274], ["Ga", 0.8333, 0.1667, 0.2274], ["N", 0.1667, 0.6667, 0.2414], ["N", 0.3333, 1.0, 0.2414], ["N", 0.1667, 0.1667, 0.2414], ["N", 0.3333, 0.5, 0.2414], ["N", 0.5, 0.8333, 0.2414], ["N", 0.5, 0.3333, 0.2414], ["N", 0.6667, 0.6667, 0.2414], ["N", 0.8333, 1.0, 0.2414], ["N", 0.6667, 0.1667, 0.2414], ["N", 0.8333, 0.5, 0.2414], ["N", 0.0, 0.8333, 0.2414], ["N", 1.0, 0.3333, 0.2414], ["H", 0.3333, 1.0, 0.2637], ["H", 0.1667, 0.1667, 0.2637], ["H", 0.3333, 0.5, 0.2637], ["H", 0.5, 0.8333, 0.2637], ["H", 0.6667, 0.6667, 0.2637], ["H", 0.6667, 0.1667, 0.2637], ["H", 0.8333, 0.5, 0.2637], ["H", 0.0, 0.8333, 0.2637], ["H", 1.0, 0.3333, 0.2637], ["O", 0.6867, 0.3351, 0.856], ["Dy", 0.9681, 0.916, 0.7503], ["Dy", 0.8228, 0.472, 0.9444], ["Dy", 0.3429, 0.3343, 0.9275], ["Dy", 0.1916, 0.1445, 0.6824], ["Dy", 0.7647, 0.625, 0.7975], ["O", 0.6515, 0.8238, 0.9605], ["Dy", 0.315, 0.0042, 0.7453], ["O", 0.1515, 0.2452, 0.8984], ["O", 0.2773, 0.9167, 0.9079], ["O", 0.4662, 0.7208, 0.827], ["Dy", 0.424, 0.8639, 0.6802], ["Dy", 0.3747, 0.5417, 0.7954], ["O", 0.9633, 0.8882, 0.902], ["O", 0.6422, 0.8137, 0.9055], ["O", 0.9375, 0.1782, 0.7077], ["O", 0.9218, 0.3607, 0.7526], ["O", 0.0506, 0.1868, 0.8345], ["O", 0.8629, 0.6712, 0.6555], ["O", 0.7727, 0.9628, 0.8511], ["Dy", 0.4677, 0.8811, 0.7966], ["O", 0.5276, 0.9967, 0.96], ["O", 0.7884, 0.2005, 0.8108], ["O", 0.6706, 0.935, 0.7753], ["O", 0.3003, 0.3344, 0.7728], ["O", 0.1677, 0.4908, 0.7138], ["O", 0.7418, 0.2721, 0.7075], ["O", 0.8753, 0.1538, 0.8987], ["O", 0.9639, 0.9653, 0.9597], ["O", 0.4212, 0.1883, 0.7168], ["Dy", 0.0941, 0.8402, 0.8067], ["O", 0.2542, 0.8271, 0.7813], ["O", 0.2742, 0.8283, 0.7153], ["Dy", 0.4581, 0.6562, 0.9313], ["O", 0.8099, 0.6388, 0.9618], ["O", 0.6206, 0.9441, 0.7113], ["Dy", 0.7406, 0.1605, 0.8618], ["O", 0.1492, 0.3191, 0.6552], ["O", 0.9821, 0.4118, 0.8522], ["O", 0.6948, 0.6012, 0.8459], ["O", 0.8465, 0.1895, 0.9593], ["O", 0.5925, 0.0854, 0.8989], ["O", 0.8949, 0.8567, 0.7989], ["Dy", 0.8137, 0.9808, 0.6845], ["Dy", 0.8153, 0.478, 0.7369], ["Dy", 0.7464, 0.1299, 0.7435], ["O", 0.3197, 0.6871, 0.9597], ["O", 0.2626, 0.3147, 0.7125], ["Dy", 0.1828, 0.6478, 0.7464], ["O", 0.1554, 0.4832, 0.7839], ["O", 0.5394, 0.0539, 0.6548], ["O", 0.1299, 0.8152, 0.9605], ["O", 0.6266, 0.3022, 0.9591], ["O", 0.1803, 0.3202, 0.9595], ["O", 0.6477, 0.4583, 0.7071], ["Dy", 0.2291, 0.19, 0.8117], ["O", 0.6597, 0.8195, 0.6557], ["O", 0.9364, 0.6954, 0.7594], ["Dy", 0.6979, 0.0169, 0.931], ["O", 0.7996, 0.8206, 0.714], ["Dy", 0.6157, 0.7437, 0.8598], ["Dy", 0.8024, 0.791, 0.9349], ["O", 0.4979, 0.4906, 0.654], ["Dy", 0.1097, 0.3121, 0.7465], ["Dy", 0.4576, 0.399, 0.7362], ["Dy", 0.1739, 0.4038, 0.8648], ["Dy", 0.9593, 0.3715, 0.6893], ["Dy", 0.5952, 0.766, 0.7419], ["O", 0.336, 0.4104, 0.8361], ["O", 0.4167, 0.2254, 0.8961], ["Dy", 0.5959, 0.2206, 0.8063], ["O", 0.1718, 0.0241, 0.7762], ["O", 0.7348, 0.4187, 0.7839], ["Dy", 0.4765, 0.1203, 0.9328], ["O", 0.5181, 0.0269, 0.8359], ["O", 0.4849, 0.509, 0.9576], ["Dy", 0.5085, 0.3953, 0.861], ["O", 0.997, 0.999, 0.6572], ["O", 0.363, 0.1845, 0.6543], ["O", 0.4945, 0.5923, 0.7108], ["O", 0.1183, 0.9681, 0.7143], ["Dy", 0.9818, 0.0539, 0.8742], ["O", 0.21, 0.5278, 0.9071], ["O", 0.9563, 0.62, 0.8197], ["Dy", 0.0316, 0.3196, 0.931], ["Dy", 0.8517, 0.0341, 0.8058], ["Dy", 0.948, 0.4204, 0.8019], ["Dy", 0.1371, 0.9736, 0.933], ["Dy", 0.3162, 0.493, 0.6807], ["O", 0.1696, 0.9885, 0.843], ["Dy", 0.1675, 0.6879, 0.9282], ["O", 0.314, 0.1519, 0.9571], ["O", 0.9852, 0.5771, 0.7058], ["O", 0.3964, 0.7039, 0.762], ["Dy", 0.054, 0.7791, 0.6865], ["O", 0.9529, 0.1066, 0.7632], ["O", 0.2141, 0.8475, 0.6548], ["Dy", 0.3685, 0.0437, 0.8654], ["O", 0.8756, 0.3414, 0.6431], ["O", 0.4235, 0.2197, 0.8297], ["O", 0.5784, 0.5853, 0.771], ["O", 0.9435, 0.5798, 0.9071], ["Dy", 0.8751, 0.5322, 0.8623], ["O", 0.5273, 0.0851, 0.7679], ["O", 0.4646, 0.5169, 0.8946], ["Dy", 0.6734, 0.6366, 0.6801], ["O", 0.3389, 0.6717, 0.6552], ["O", 0.0159, 0.4941, 0.9592], ["Dy", 0.563, 0.2512, 0.6822]]}, "definitions": "The barrier for holes is the channel's valence edge less the insulator's, and that for electrons is the insulator's conduction edge less the channel's. By our own rule, the glass's valence edge passes over one filled level for every 20 anions, which in oxides usually puts it 0.2 to 0.7 eV under the highest, and with nitrogen can put it further. Its conduction edge passes over up to as many empty levels that are spread over fewer than ten atoms.", "run_times": ["r²SCAN and HSE06 on the channel's crystal in our DFT code (4 atoms): 11 s on 16 vCPUs (Intel Xeon).", "melt, quench and vibrations of the glass with PET-MAD, 6 runs (95 atoms): 777 to 1,627 s each on 4 vCPUs (Intel Xeon).", "r²SCAN relaxation of the glass in our DFT code, 6 runs (95 atoms): 201 to 545 s each on 16 vCPUs (AMD EPYC, Intel Xeon).", "levels of the glass in our DFT code, once with HSE06 and twice with dielectric-dependent PBE0, 6 runs (95 atoms): 200 to 329 s each on 16 vCPUs (AMD EPYC).", "melt and quench of the insulator on the channel with PET-MAD, 10 runs (277 atoms): 1,134 to 7,802 s each on 16 vCPUs (AMD EPYC).", "r²SCAN relaxation of the stack in our DFT code, 10 runs (367 atoms): 356 to 1,634 s each on 16 vCPUs (AMD EPYC, Intel Xeon)."]}